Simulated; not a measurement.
{"formula": "Ca2Pt3O8", "space_group": "R-3m", "property": "point defect", "of": {"defect": "N on O's site", "site": ["O", "6c", 0, 0, 0.1045]}, "method": {"name": "r²SCAN supercell at one k-point, searched from several starting structures in PBEsol, corrected for its size, and set against HSE06's band edges", "program": "VASP 6.6.1, with our DFT code for the band edges and the permittivity, and pydefect 0.10.1 for the correction", "known_error": "Twenty-four acceptors' levels were 0.26 eV from measured ones on average, and mostly too deep; formation energies were 0.5 eV off for Schottky and Frenkel pairs, nearly all in halides, and a like calculation of neutral oxygen vacancies was 0.8 eV off."}, "notes": ["Only the nearest neighbours are listed, so longer bonds may be left out. In such a compound of Pt, HSE06's gap may be too wide as well as too narrow, and the levels' depths err with it. The edges' error also passes into the formation energies of charged states, and of those with a shallow or localised carrier.", "The remaining notes are on the crystal's structure and ground state.", "In our tests on compounds of Rh, Ir, Pd, Pt or Au with oxygen or a halogen, the gap in r²SCAN was typically 30 to 50% narrower than HSE06's, which may itself be too wide."], "caution": "Some of these results are doubtful; see the notes after them.", "structure": {"cell": {"a": 6.223, "c": 15.366}, "sites": [["Ca", "6c", 0, 0, 0.3548], ["Pt", "9d", 0.5, 0, 0.5], ["O", "6c", 0, 0, 0.1045], ["O", "18h", 0.149, 0.851, 0.2377]], "relaxed_in": "r²SCAN", "starting_structure": "a measured one from the Crystallography Open Database"}, "values": {"host_band_gap_eV": 2.91, "stable_charges": [0, -1], "further_charges_may_be_stable": true, "transition_levels": [{"charges": "0/-1", "above_valence_band_eV": null, "below_conduction_band_eV": null}], "formation_energy_with_fermi_level_at_valence_band_top_eV": {"0": null, "-1": 4.11}, "formation_energy_with_fermi_level_in_mid_gap_eV": 2.65, "growth_for_these_energies": {"chemical_potentials_from_elements_at_0_K_eV": {"N": -1.03, "O": -0.8}, "in_equilibrium_with": ["N₂ gas at 1000 K and 1 bar", "solid CaPtO₃ from the Materials Project", "solid CaPt₃O₆ (structure by analogy)"]}}, "ground_state": {"method": "r²SCAN", "program": "our DFT code", "energy_above_hull_meV_per_atom": 0, "magnetic_order": "none"}, "notes_on_the_results": {"notes": ["Charges from +1 to −1 were calculated, in a supercell of 78 atoms whose images lie 10.8 Å apart. There, at one mean-value k-point, away from Γ, VASP relaxed eight defect structures with PBEsol, and then, with r²SCAN, the best at each charge that the defect held. A relaxation stops, often at its first step in the second functional, once it is predicted to gain under 4 meV more in the first or 8 meV in the second, and that gain is counted. One that runs out of steps may have up to 50 meV left. The size correction (after Kumagai and Oba) uses a static permittivity of 7.4 to 9.5 by axis. Of two sites it is on the one that is lowest at a charge of −1, by 1.62 eV in PBEsol. Its other charges were started only there, and on another site its levels may differ.", "Aligned by the mean electrostatic potential, HSE06's valence-band top lies 0.98 eV below r²SCAN's, and its conduction-band bottom 0.56 eV above r²SCAN's, whose gap is 1.37 eV with the supercell's settings. These values leave out spin–orbit coupling, which widens the ground state's gap by 0.06 eV. Unless it is said below, a deep level stays put while those edges move, so its depth changes by that edge's shift.", "The level (0/−1) isn't settled: at a charge of 0, the search for a trapped hole found only one that has at most a quarter of its orbital on any one atom, and whose depth this method can't give. Such a carrier can still be a small polaron that one atom shares with its neighbours. By r²SCAN or r²SCAN+rVV10, with the self-interaction taken out, most that we examined had over two thirds of their orbital on seven atoms. It isn't known whether the defect can turn positive.", "At a charge of −1, it has 3 Pt at 2.02 Å, where O had 3 Pt at 2.03 Å.", "By these energies the crystal can't form from O₂ at 1000 K and 1 bar (−1.10 eV for O), so the growth that needs the least of that gas is taken, whether or not it is the best.", "These further numbers aren't settled. A state at a charge of 0 isn't counted, since a carrier might trap itself more deeply. If it is counted, then by r²SCAN's own states, at 0 and −1, (0/−1) lies 1.24 eV above the valence-band top. At a charge of 0 the search for a trapped hole found one that is bound by 0.62 eV, but only 20% of it lies on its leading atom. The distortion that traps the hole costs 0.28 eV, so that its light would peak at 2.01 eV.", "These numbers aren't settled, and are only for information. With the Fermi level at the valence-band top, the formation energy came out at 3.86 eV or less at a charge of 0. A bound isn't a run's energy, but that of the next charge with a weakly bound carrier added.", "The remaining notes are on the crystal's structure and ground state.", "Learned potentials relaxed some other structures of this formula and put them higher, and DFT didn't calculate them, so one may still be lower."]}, "run_times": {"this_property": ["Our DFT code, r²SCAN single point (13 atoms, 4×4×4 k-mesh): 6 s on 4 vCPUs (AMD EPYC).", "Our DFT code, HSE06 single point with band energies (13 atoms, 108 k-points, bands at 2 k-points): 61 s on 16 vCPUs (AMD EPYC).", "Our DFT code, r²SCAN single point with band energies (13 atoms, 5×5×5 k-mesh, bands at 4 k-points): 7 s on 4 vCPUs (AMD EPYC).", "Our DFT code, r²SCAN DFPT Γ-point phonons, permittivity and Born charges with their ground state (13 atoms, 108 k-points, further k-points of its own for the field's response): 32 s on 16 vCPUs (AMD EPYC).", "pydefect, finite-size charge corrections, 11 runs: 2 to 4 s each on 4 vCPUs (AMD EPYC), summing to 27 s.", "Its runs, timed or not, include those on the perfect crystal, and any on an element, but not those behind its hull of competing phases."]}}